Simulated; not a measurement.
{"formula": "MgTaRuRh", "space_group": "F-43m", "property": "Bader charges", "method": {"name": "r²SCAN, with Bader's analysis of the density", "program": "our DFT code", "known_error": "In our tests on over 100 crystals, our DFT code's and VASP's mean charges of an element differed by 0.01 e in the median, and by about 0.3 e at most, in perchlorates, where our DFT code's match a calculation with all the electrons."}, "notes": ["A Bader charge is not an oxidation state: in a salt it's usually smaller, and in an alloy it also counts how the atoms share the space.", "Our own script averages the atoms' charges, and gives any maximum of the density on a bond between two like atoms of a non-metal or metalloid to those atoms.", "Electrons between the atoms, as in an electride, count as an atom's unless the density has a maximum there.", "The values leave out spin–orbit coupling."], "values": {"mean_charges_e": {"Mg": 1.59, "Ta": 1.29, "Ru": -1.38, "Rh": -1.5}, "mean_basin_volumes_Å3": {"Mg": 4.9, "Ta": 13.9, "Ru": 20.8, "Rh": 20.7}}, "structure": {"cell": {"a": 6.222}, "sites": [["Mg", "4a", 0, 0, 0], ["Ta", "4b", 0.5, 0.5, 0.5], ["Ru", "4c", 0.25, 0.25, 0.25], ["Rh", "4d", 0.75, 0.75, 0.75]], "relaxed_in": "r²SCAN", "starting_structure": "a calculated one from the Alexandria database"}, "ground_state": {"method": "r²SCAN", "program": "our DFT code", "energy_above_hull_meV_per_atom": 0, "magnetic_order": "none"}, "run_times": {"this_property": ["Our DFT code, r²SCAN single point with Bader charges (4 atoms, 15×15×15 k-mesh): 13 s on 4 vCPUs (AMD EPYC)."]}}